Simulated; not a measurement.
{"formula": "Ca4Sb2O", "space_group": "I4/mmm", "property": "band gap", "method": {"name": "HSE06, without phonons or spin–orbit coupling, but for the values that name the coupling", "program": "dft", "known_error": "In our tests on 150 semiconductors to which it gave 1 to 4 eV, HSE06 missed the measured gap by 0.3 eV on average, and was up to about 1 eV too narrow in ionic ones."}, "notes": ["HSE06's band edges were sought on its k-mesh, at points where the ground state's bands lie at or near their edges, and where its own levels pointed to a narrower gap. So a place that symmetry doesn't fix is usually taken from those bands, and is only rough.", "The change that spin–orbit coupling makes to the gap is from HSE06 made self-consistent with it.", "In our tests on 16 gaps under 4 eV, HSE06 with the coupling was 0.2 eV narrower than measured on average, and it can be 1 eV narrower in an ionic crystal.", "Coordinates of k are in the reciprocal axes of the conventional cell."], "values": {"band_gap_eV": 1.54, "gap_type": "indirect", "valence_top_at": "Γ", "conduction_bottom_at": "zone-boundary point k = (0, 0, 1)", "least_direct_gap_eV": 1.84, "least_direct_gap_at": "near k = (0, 0, 0.56)", "band_gap_with_spin_orbit_eV": 1.34, "least_direct_gap_with_spin_orbit_eV": 1.65}, "structure": {"cell": {"a": 4.667, "c": 16.214}, "sites": [["Ca", "4c", 0, 0.5, 0], ["Ca", "4e", 0, 0, 0.1651], ["Sb", "4e", 0, 0, 0.3607], ["O", "2a", 0, 0, 0]], "relaxed_in": "r²SCAN+rVV10", "starting_structure": "a calculated one from the Open Quantum Materials Database"}, "ground_state": {"method": "r²SCAN+rVV10", "program": "dft", "energy_above_hull_meV_per_atom": 0, "band_gap_eV": 1.23, "band_gap_with_spin_orbit_eV": 1.05, "magnetic_order": "none"}, "notes_on_the_results": {"notes": ["The remaining notes are on the crystal's structure and ground state.", "The crystal's relaxation began in space group I4mm with 7 atoms in the primitive cell, and ended within 0.03 Å of the higher symmetry of space group I4/mmm."]}, "run_times": {"this_property": ["HSE06 single point with band energies, 2 runs (7 atoms): 8 s (25 k-points, bands at 2 k-points) and 22 s (147 k-points, bands at 3 k-points) on 16 vCPUs (AMD EPYC).", "HSE06+SOC single point with band energies (7 atoms, 25 k-points, bands at 2 k-points): 36 s on 16 vCPUs (AMD EPYC).", "Together these used 18 vCPU-minutes."]}}